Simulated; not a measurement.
{"series": "ZrO2 with n Ba on cation sites and n anion vacancies, in a cell of 32 formula units, stress-free", "what_changes": "the number n", "about": "These values are gathered from the members' own records, and the series may have further members that aren't given here. A pair of members is compared in the methods that have both. The methods disagree on it if two put it in opposite orders, each by more than any stated margin, and it's otherwise too close to tell if one is within that margin. Signs are counted likewise. A percentage is null where the mean size is within the margin. Agreement between methods doesn't show that they're right.", "quantities": [{"quantity": "the monoclinic (P2₁/c) phase's energy over the polar phase's, in meV per formula unit", "methods_and_checks": ["DFT, from structures that the learned potential PET-MAD proposed. Each semilocal functional has its own relaxations, and any other method is a single point on those of r²SCAN+rVV10. The nearest checks against measurements follow, for r²SCAN+rVV10. The tetragonal phase's energy over the monoclinic's at 0 K, against the heats of that change in hot HfO2 and ZrO2: 28% too high on 2 values (mark 30%); the change is 98% off. This missed our marks. Whether the dopants with which one lab found a high remanent polarisation (Y, La, Sr, Ba, Nd, Sm and Er) favour polar over monoclinic HfO2, at 6.25%, more than those with a low one (Al, Ga, In, Mg, Co and Ni): 42 of 42 pairs go the right way. This met our marks. The order within either group wasn't tested. Which way HfO2's phases move with more Y, Sr, Ba, Mg or Ce, against experiment: 5 of 6 go the right way. This met our marks. The wrong one is Mg's."], "members": [{"member": "n = 0 (Zr32O64)", "r²SCAN+rVV10": -34.2, "r²SCAN": -50.4, "PBEsol": -52.7, "LDA": -39.5, "HSE06": -62.7, "RPA@r²SCAN": -39.3}, {"member": "n = 1 (Zr31BaO63)", "r²SCAN+rVV10": -20.3, "r²SCAN": -34.9, "PBEsol": -37.0, "LDA": -24.3, "HSE06": -45.7}, {"member": "n = 2 (Zr30Ba2O62)", "r²SCAN": -23.2, "PBEsol": -25.5, "LDA": -14.1, "HSE06": -32.5}, {"member": "n = 3 (Zr29Ba3O61)", "note": "Its own record lists a doubt. The cell that is listed as the polar phase is strongly distorted, and lies 30% of the way to the tetragonal phase.", "r²SCAN": 0.6, "PBEsol": 0.6, "LDA": 15.5, "HSE06": -7.7}]}, {"quantity": "the tetragonal (P4₂/nmc) phase's energy over the polar phase's, in meV per formula unit", "methods_and_checks": ["DFT, from structures that the learned potential PET-MAD proposed. Each semilocal functional has its own relaxations, and any other method is a single point on those of r²SCAN+rVV10. The nearest checks against measurements follow, for r²SCAN+rVV10. The tetragonal phase's energy over the monoclinic's at 0 K, against the heats of that change in hot HfO2 and ZrO2: 28% too high on 2 values (mark 30%); the change is 98% off. This missed our marks. Whether the dopants with which one lab found a high remanent polarisation (Y, La, Sr, Ba, Nd, Sm and Er) favour polar over monoclinic HfO2, at 6.25%, more than those with a low one (Al, Ga, In, Mg, Co and Ni): 42 of 42 pairs go the right way. This met our marks. The order within either group wasn't tested. Which way HfO2's phases move with more Y, Sr, Ba, Mg or Ce, against experiment: 5 of 6 go the right way. This met our marks. The wrong one is Mg's."], "members": [{"member": "n = 0 (Zr32O64)", "r²SCAN+rVV10": 26.8, "r²SCAN": 30.4, "PBEsol": 26.0, "LDA": 10.1, "HSE06": 31.7, "RPA@r²SCAN": 24.3}, {"member": "n = 1 (Zr31BaO63)", "r²SCAN+rVV10": 27.5, "r²SCAN": 29.5, "PBEsol": 25.3, "LDA": 12.4, "HSE06": 29.1}, {"member": "n = 2 (Zr30Ba2O62)", "note": "Its own record lists a doubt. The cell that is listed as tetragonal is so only on average. It has distorted with the cell's own period, and only 53% of the Hf and Zr that could have eight bonds keep them. An undistorted tetragonal phase would lie higher.", "r²SCAN": -8.6, "PBEsol": -11.6, "LDA": -23.6, "HSE06": -12.2}, {"member": "n = 3 (Zr29Ba3O61)", "note": "Its own record lists a doubt. The cell that is listed as the polar phase is strongly distorted, and lies 30% of the way to the tetragonal phase. The cell that is listed as tetragonal is so only on average. It has distorted with the cell's own period, and only 33% of the Hf and Zr that could have eight bonds keep them. An undistorted tetragonal phase would lie higher. In PBEsol, the tetragonal phase distorted past our own limits for counting it as that phase. In LDA, the tetragonal phase distorted past our own limits for counting it as that phase.", "r²SCAN": -48.3, "HSE06": -48.6}]}, {"quantity": "the polar phase's gap, in eV", "methods_and_checks": ["DFT, from structures that the learned potential PET-MAD proposed. Each semilocal functional has its own relaxations, and any other method is a single point on those of r²SCAN+rVV10. The gap counts a defect's level. The nearest checks against measurements follow. The HSE06 gap, against a film of Hf0.5Zr0.5O2: 6% too high on 1 value (mark 10%). This met our marks."], "members": [{"member": "n = 0 (Zr32O64)", "r²SCAN+rVV10": 4.4, "r²SCAN": 4.4, "PBEsol": 3.87, "LDA": 3.9, "HSE06": 5.52, "G₀W₀@r²SCAN": 5.76}, {"member": "n = 1 (Zr31BaO63)", "r²SCAN+rVV10": 4.21, "r²SCAN": 4.22, "PBEsol": 3.69, "LDA": 3.69, "HSE06": 5.29}, {"member": "n = 2 (Zr30Ba2O62)", "r²SCAN+rVV10": 4.15, "r²SCAN": 4.18, "PBEsol": 3.64, "LDA": 3.62, "HSE06": 5.21}, {"member": "n = 3 (Zr29Ba3O61)", "note": "Its own record lists a doubt. The cell that is listed as the polar phase is strongly distorted, and lies 30% of the way to the tetragonal phase.", "r²SCAN+rVV10": 4.09, "r²SCAN": 4.11, "PBEsol": 3.61, "LDA": 3.61, "HSE06": 5.21}], "agreement": {"margin": 0.03, "all methods": {"on_each_member's_sign": {"agree": 4, "disagree": 0}, "on_each_pair's_order": {"agree": 5, "disagree": 0, "too_close_to_tell": 1}}, "r²SCAN against r²SCAN+rVV10": {"on_each_member's_sign": {"agree": 4, "disagree": 0}, "on_each_pair's_order": {"agree": 6, "disagree": 0}, "mean_difference": 0.015, "mean_absolute_difference_as_percent_of_the_mean_size": 0.4, "mean_absolute_difference_in_changes_between_members_as_percent_of_their_mean_size": 10.1}, "PBEsol against r²SCAN+rVV10": {"on_each_member's_sign": {"agree": 4, "disagree": 0}, "on_each_pair's_order": {"agree": 5, "disagree": 0, "too_close_to_tell": 1}, "mean_difference": -0.51, "mean_absolute_difference_as_percent_of_the_mean_size": 12.1, "mean_absolute_difference_in_changes_between_members_as_percent_of_their_mean_size": 16.2}, "LDA against r²SCAN+rVV10": {"on_each_member's_sign": {"agree": 4, "disagree": 0}, "on_each_pair's_order": {"agree": 5, "disagree": 0, "too_close_to_tell": 1}, "mean_difference": -0.508, "mean_absolute_difference_as_percent_of_the_mean_size": 12.0, "mean_absolute_difference_in_changes_between_members_as_percent_of_their_mean_size": 17.2}, "HSE06 against r²SCAN+rVV10": {"on_each_member's_sign": {"agree": 4, "disagree": 0}, "on_each_pair's_order": {"agree": 5, "disagree": 0, "too_close_to_tell": 1}, "mean_difference": 1.09, "mean_absolute_difference_as_percent_of_the_mean_size": 26.0, "mean_absolute_difference_in_changes_between_members_as_percent_of_their_mean_size": 22.2}}}, {"quantity": "the barrier to uniform reversal across the cation planes, in meV per formula unit", "methods_and_checks": ["DFT, from structures that the learned potential PET-MAD proposed. Each semilocal functional has its own relaxations, and any other method is a single point on those of r²SCAN+rVV10. A barrier is its top over the starting state, so it leaves out the larger climb from any lower structure on the way. Barriers have no measured values. The nearest checks against measurements follow, for r²SCAN+rVV10. The steepest slope of a uniform reversal's energy against its polarisation, on the route where it's least, against the coercive fields along c of (111) HfO2 films with Ce, Y or Zr: 7.7 times as large on 5 values (mark 50%). This missed our marks. Films switch by nuclei and moving walls."], "members": [{"member": "n = 0 (Zr32O64)", "r²SCAN+rVV10": 129.1, "r²SCAN": 142.4, "PBEsol": 134.8, "LDA": 130.7, "HSE06": 163.8, "RPA@r²SCAN": 144.0}, {"member": "n = 1 (Zr31BaO63)", "r²SCAN+rVV10": 125.4, "r²SCAN": 136.7, "PBEsol": 129.9, "LDA": 127.6, "HSE06": 156.0}, {"member": "n = 2 (Zr30Ba2O62)", "r²SCAN+rVV10": 112.9, "r²SCAN": 121.4, "PBEsol": 114.6, "LDA": 113.9, "HSE06": 136.2}, {"member": "n = 3 (Zr29Ba3O61)", "note": "Its own record lists a doubt. The cell that is listed as the polar phase is strongly distorted, and lies 30% of the way to the tetragonal phase. In LDA, the reversed state of the route across the cation planes relaxed to a structure nearer to the cubic phase. On the route across the cation planes, in r²SCAN+rVV10, r²SCAN and PBEsol, an atom ends on another site than its own, as when it fills a vacancy. That hop is part of the route's energies and of the charge that it moves.", "r²SCAN": 98.8, "PBEsol": 97.9, "HSE06": 111.7}]}, {"quantity": "the barrier on the lowest free path found, in meV per formula unit", "methods_and_checks": ["DFT, from structures that the learned potential PET-MAD proposed. Each semilocal functional has its own relaxations, and any other method is a single point on those of r²SCAN+rVV10. A barrier is its top over the starting state, so it leaves out the larger climb from any lower structure on the way. On a free path the rows of atoms needn't reverse in step, so its barrier depends on the cell's size. The main method is r²SCAN+rVV10. The other methods have only the saddle that is highest in the main one. Barriers have no measured values. The nearest checks against measurements follow, for r²SCAN+rVV10. The steepest slope of a uniform reversal's energy against its polarisation, on the route where it's least, against the coercive fields along c of (111) HfO2 films with Ce, Y or Zr: 7.7 times as large on 5 values (mark 50%). This missed our marks. Films switch by nuclei and moving walls."], "members": [{"member": "n = 0 (Zr32O64)", "note": "Its rows are in step at its top.", "r²SCAN+rVV10": 42.2, "r²SCAN": 40.8, "PBEsol": 41.6, "LDA": 38.3, "HSE06": 40.9}, {"member": "n = 1 (Zr31BaO63)", "note": "Not every route had a reversed state to search towards.", "r²SCAN+rVV10": 46.8, "r²SCAN": 43.6, "PBEsol": 43.5, "LDA": 43.3, "HSE06": 41.3}, {"member": "n = 2 (Zr30Ba2O62)", "note": "Not every route had a reversed state to search towards.", "r²SCAN+rVV10": 21.2, "r²SCAN": 26.3, "PBEsol": 23.2, "LDA": 21.4, "HSE06": 31.6}, {"member": "n = 3 (Zr29Ba3O61)", "note": "Not every route had a reversed state to search towards. The free path began as the route across the cation planes. Its own record lists a doubt. The cell that is listed as the polar phase is strongly distorted, and lies 30% of the way to the tetragonal phase. On the route across the cation planes, in r²SCAN+rVV10, r²SCAN and PBEsol, an atom ends on another site than its own, as when it fills a vacancy. That hop is part of the route's energies and of the charge that it moves. The free path's top lies at 1.01 eV a cell in PET-MAD and 0.61 in r²SCAN+rVV10, where an atom has moved 0.59 Å from the path. So the search is a poor guide here, and it wasn't tested that this saddle still joins the two states.", "r²SCAN": 22.6, "PBEsol": 24.5, "LDA": 27.5, "HSE06": 28.7}]}, {"quantity": "the polarisation that reverses across the cation planes, in μC/cm²", "methods_and_checks": ["DFT, from structures that the learned potential PET-MAD proposed. Each semilocal functional has its own relaxations, and any other method is a single point on those of r²SCAN+rVV10. The nearest checks against measurements follow, for r²SCAN+rVV10. The polarisation by the tetragonal route, against spontaneous ones inferred from Y-doped HfO2 films: 12% off on 3 values (mark 20%). This met our marks. That polarisation, against √3 times the remanent one of (111) HfO2 films with Ce, Y or Zr: 2.1 times as large on 5 values (mark 20%); the changes are 46% off; 2 of 2 go the right way. This missed our marks. A remanent value counts only the part of a film that is polar and switches."], "members": [{"member": "n = 0 (Zr32O64)", "r²SCAN+rVV10": 66.5, "r²SCAN": 67.8, "PBEsol": 66.2, "LDA": 66.1}, {"member": "n = 1 (Zr31BaO63)", "r²SCAN+rVV10": 63.4, "r²SCAN": 64.8, "PBEsol": 63.5, "LDA": 63.2}, {"member": "n = 2 (Zr30Ba2O62)", "r²SCAN+rVV10": 59.8, "r²SCAN": 61.6, "PBEsol": 60.4, "LDA": 59.9}, {"member": "n = 3 (Zr29Ba3O61)", "note": "Its own record lists a doubt. The cell that is listed as the polar phase is strongly distorted, and lies 30% of the way to the tetragonal phase. In LDA, the reversed state of the route across the cation planes relaxed to a structure nearer to the cubic phase. On the route across the cation planes, in r²SCAN+rVV10, r²SCAN and PBEsol, an atom ends on another site than its own, as when it fills a vacancy. That hop is part of the route's energies and of the charge that it moves.", "r²SCAN": 67.6, "PBEsol": 67.8}]}]}